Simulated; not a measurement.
{"formula": "ScCo4Sn2Ge4", "space_group": "I-42m", "property": "plasma frequency and Fermi velocity", "method": {"name": "r²SCAN", "program": "The DFT code and BoltzTraP2 26.3.1", "known_error": "In our tests on 28 metals, its plasma frequencies missed the measured ones by 13% in the median and were mostly too high, most of all in the magnets Fe and FeSn, at 1.7 and 2.6 times the measured."}, "notes": ["BoltzTraP2 interpolated the bands from 114 irreducible k-points. The sums over the Fermi surface are at 300 K, without spin–orbit coupling. The plasma frequency is Drude's, unscreened. All electrons are taken to have one mean free path λ, which isn't calculated. Correlations that make electrons heavier are left out.", "The remaining notes are on the crystal's structure and ground state.", "r²SCAN puts the magnetic metals Cr, Fe and Co too low in energy beside many of their compounds, so one that has been made can seem unstable, most of all where that element is among its competing phases. r²SCAN puts grey tin, the reference for Sn, about 0.1 eV per atom too far below white tin, the metal (against the real difference in Mehl et al., arXiv:2010.07168). So a metal's formation energy can be about 0.1 eV too high for each Sn atom, as our fit to measured intermetallics also finds, with a wide scatter. That changes its energy above the hull only where elemental Sn is a competing phase."], "structure": {"cell": {"a": 6.482, "c": 8.317}, "sites": [["Sc", "2a", 0, 0, 0], ["Co", "8i", 0.1708, 0.1708, 0.4113], ["Sn", "4c", 0, 0.5, 0], ["Ge", "8i", 0.1688, 0.1688, 0.7028]], "relaxed_in": "r²SCAN", "starting_structure": "a calculated one from the Open Quantum Materials Database"}, "values": {"plasma_frequency_eV": 2.58, "rms_fermi_velocity_1e5_m_per_s": 3.06, "resistivity_times_mean_free_path_1e-16_ohm_m2": 24.4, "lowest_plasma_frequency_eV": 2.12, "highest_plasma_frequency_eV": 2.77, "resistivity_times_mean_free_path_along_best_axis_1e-16_ohm_m2": 21.4, "resistivity_times_mean_free_path_along_worst_axis_1e-16_ohm_m2": 34.1}, "ground_state": {"method": "r²SCAN", "program": "dft", "energy_above_hull_meV_per_atom": 86, "magnetic_order": "none"}, "notes_on_the_results": {"notes": ["The plasma frequency is 2.77 eV in the ab plane and 2.12 along c, with a root mean square of 2.58. On their own k-mesh, these sums have 0.43 states per eV and atom at the Fermi level.", "The resistivity times λ is 21.4 × 10⁻¹⁶ Ω m² in the ab plane and 34.1 along c, with a harmonic mean of 24.4."]}, "run_times": {"this_property": ["r²SCAN single point with band energies (11 atoms, 7×7×7 k-mesh, bands at 50 k-points): 26 s on 4 vCPUs (AMD EPYC).", "r²SCAN single point with band energies, 2 runs (11 atoms, 7×7×7 k-mesh): 14 s (bands at 114 k-points) and 28 s (bands at 320 k-points) on 16 vCPUs (AMD EPYC).", "BoltzTraP2, band interpolation and Boltzmann transport, 2 runs (11 atoms, 4 bands): 4 s (50 irreducible k-points) and 4 s (114 irreducible k-points) on 4 vCPUs (AMD EPYC).", "Together these used 13 vCPU-minutes."]}}